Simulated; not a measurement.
{"formula": "Eu3InO6", "space_group": "Cmc2_1", "property": "electric field gradients and quadrupole couplings", "method": {"name": "r²SCAN", "program": "dft", "known_error": "In our tests on 74 crystals, none a known magnet or with a U, 83 quadrupole couplings lay typically 10% from the measured ones, but small ones can be far off, and in four salts with nearly degenerate d orbitals Fe's Mössbauer splittings were mostly 1.6 to 3 times too large."}, "notes": ["The gradients are for atoms at rest. Vzz is the tensor's principal value of largest size. A coupling is the size of eQVzz/h, for the isotope's tabulated quadrupole moment Q (Stone, IAEA, INDC(NDS)-0833, 2021). A site's number counts its element's sites in the structure's order.", "Spin–orbit coupling is left out, which can move the gradients at and beside Eu and In. In our tests it moved some heavy elements' by next to nothing, and Bi's in Bi₂Se₃ by over half.", "The gradients are those of the magnetic state, whose order, uneven filling of the orbitals or slight distortion can give a site a gradient or an asymmetry that the structure's symmetry forbids. Where it makes a site's atoms differ, the largest is given. An NQR line leaves out the hyperfine field of that order, which would split it.", "The remaining notes are on the crystal's structure and ground state.", "r²SCAN puts Eu's filled 4f levels too high, which narrows the gap of a compound of divalent Eu or closes it, and its volume can be 5% too small. It also binds trivalent Eu too weakly, by about 0.6 eV for each Eu atom beyond its usual error, in our test against measurement.", "Beside the open 4f shell of trivalent Ce, Eu or Yb, the gap in r²SCAN usually opens at the 4f levels, and was 4 to 8 times too narrow in our tests on five oxides.", "r²SCAN can choose the wrong magnetic order, or give one to a crystal that really has none."], "caution": "Some of these results are doubtful; see the notes after them.", "values": {"sites": {"Eu1": {"Vzz_1e21_V_per_m2": null}, "Eu2": {"Vzz_1e21_V_per_m2": null}, "In": {"Vzz_1e21_V_per_m2": -13.0, "asymmetry": 0.39, "Vzz_axis": "towards a neighbouring O", "isotope": "115In", "quadrupole_coupling_size_MHz": 243, "highest_NQR_line_MHz": 40.0}, "O1": {"Vzz_1e21_V_per_m2": 7.86, "asymmetry": 0.24, "isotope": "17O", "quadrupole_coupling_size_MHz": 4.87, "highest_NQR_line_MHz": 1.44}, "O2": {"Vzz_1e21_V_per_m2": 5.61, "asymmetry": 0.4, "isotope": "17O", "quadrupole_coupling_size_MHz": 3.48, "highest_NQR_line_MHz": 1.01}, "O3": {"Vzz_1e21_V_per_m2": 5.35, "asymmetry": 0.17, "isotope": "17O", "quadrupole_coupling_size_MHz": 3.31, "highest_NQR_line_MHz": 0.987}, "O4": {"Vzz_1e21_V_per_m2": -0.65, "asymmetry": 0.91, "isotope": "17O", "quadrupole_coupling_size_MHz": 0.405, "highest_NQR_line_MHz": 0.109}}}, "structure": {"cell": {"a": 9.067, "b": 11.415, "c": 5.658}, "sites": [["Eu", "4a", 0, 0.1032, 0], ["Eu", "8b", 0.196, 0.393, 0.0467], ["In", "4a", 0, 0.3183, 0.5688], ["O", "4a", 0, 0.2814, 0.22], ["O", "4a", 0, 0.473, 0.7625], ["O", "8b", 0.1612, 0.2346, 0.7711], ["O", "8b", 0.1603, 0.0172, 0.2738]], "relaxed_in": "r²SCAN", "starting_structure": "a guess, made by putting other elements into a known structure and scaling its cell"}, "ground_state": {"method": "r²SCAN", "program": "dft", "energy_above_hull_meV_per_atom": 51, "magnetic_order": "ferromagnetic"}, "notes_on_the_results": {"notes": ["In 10²¹ V/m², Vzz comes out as −3.79 (asymmetry 0.86) at Eu1 and +11.4 (asymmetry 0.79) at Eu2. That isn't given as a value, since the f shell isn't half full, and this calculation can't be relied on for which of its orbitals are filled.", "By Löwdin's projections, In's p orbital along the axis of Vzz holds 0.44 electrons, and the two across it 0.39 each on average. These counts move charge from anions to cations, so they compare only between sites with like neighbours, and to about 0.03 electron. In our tests an imbalance of under 0.2 electron followed the gradient poorly.", "Where the asymmetry is near 1, Vzz's sign and axis say little.", "The remaining notes are on the crystal's structure and ground state.", "Another structure of this formula, one built by analogy in space group R-3, lies 16 meV per atom below the crystal.", "Its Eu has a moment of about 6 μB, which marks it as trivalent, or nearly so. The real trivalent ion has no moment in its ground state, since its orbital moment, which is left out here, cancels its spin. r²SCAN also puts its one empty majority-spin 4f level at or just above the Fermi level, which closes any real gap or makes it far too narrow."]}, "run_times": {"this_property": ["r²SCAN single point with electric field gradients (20 atoms, 128 k-points, spin-polarised): 57 s on 16 vCPUs (AMD EPYC).", "r²SCAN single point (20 atoms, 128 k-points, spin-polarised): 61 s on 16 vCPUs (AMD EPYC).", "Together these used 31 vCPU-minutes."]}}